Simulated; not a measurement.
{"formula": "Hf6Pd7Al16", "space_group": "Fm-3m", "property": "relaxed structure and formation energy", "method": {"name": "r²SCAN", "program": "dft", "known_error": "On alloys and other crystals with few anions or none in our tests, it missed measured formation enthalpies by 0.05 eV per atom and volumes by 1.5% on average. Its competing phases and elements may have used one too. Put on one zero, their energies agreed within 0.13 meV per atom in nine of ten, but about one magnetic run in fifty ended in another state."}, "notes": ["A learned potential took the relaxation's first steps, and DFT finished it. No distortion of lower symmetry was looked for, except any that an order of spins or orbitals brings, so the crystal may be unstable against one.", "The values with spin–orbit coupling rest on a further run, with no atom moved. All the others leave it out.", "The hull is built from a list of measured and predicted phases of these elements, in the same method. Most of those were relaxed by a learned potential and then loosely by DFT, which in a few left the potential's cell as it was.", "In our tests the cohesive energies of 22 transition metals missed by 0.4 eV per atom on average, and a compound carries its elements' errors in proportion.", "The states at the Fermi level are averaged over about 0.1 eV.", "A label such as Pd1 counts that element's sites, in the structure's order.", "Our list of phases has no other structure of this formula, so none was compared."], "values": {"formation_energy_eV_per_atom": -0.751, "energy_above_hull_meV_per_atom": 0, "cohesive_energy_eV_per_atom": 5.04, "band_gap_eV": 0.0, "states_at_fermi_level_per_eV_per_atom": 0.22, "unenhanced_sommerfeld_coefficient_mJ_per_K2_per_mol_of_atoms": 0.53, "density_g_per_cm3": 8.0, "volume_Å3_per_atom": 16.09, "magnetic_order": "none", "formation_energy_with_spin_orbit_eV_per_atom": -0.749, "band_gap_with_spin_orbit_eV": 0.0, "states_at_fermi_level_with_spin_orbit_per_eV_per_atom": 0.23, "dimensions_of_bonding": 3, "is_polar": false, "nearest_neighbours_Å": {"Pd–Al": 2.51, "Hf–Al": 2.9}, "neighbours": {"Hf": "8 Al (4 at 2.90 and 4 at 3.20 Å), 4 Hf at 3.18 Å and 4 Pd at 3.19 Å", "Pd1": "8 Al at 2.56 Å [cube]", "Pd2": "8 Al (4 at 2.51 and 4 at 2.70 Å) and 4 Hf at 3.19 Å [icosahedron]", "Al1": "4 Pd (1 at 2.56 and 3 at 2.70 Å), 6 Al (3 at 2.75 and 3 at 2.96 Å) and 3 Hf at 3.20 Å", "Al2": "3 Pd at 2.51 Å, 6 Al (3 at 2.75 and 3 at 2.93 Å) and 3 Hf at 2.90 Å [icosahedron]"}, "lowest_mixture_of_other_formulas": [{"formula": "PdAl", "space_group": "P2_13", "share_of_atoms": 0.379, "formation_energy_eV_per_atom": -0.926, "structure_is_from": "the Materials Project"}, {"formula": "HfAl2", "space_group": "P6_3/mmc", "share_of_atoms": 0.31, "formation_energy_eV_per_atom": -0.512, "structure_is_from": "the Materials Project"}, {"formula": "Hf2PdAl3", "space_group": "P6_3/mmc", "share_of_atoms": 0.31, "formation_energy_eV_per_atom": -0.683, "structure_is_from": "the Materials Project"}], "energy_above_that_mixture_meV_per_atom": -28}, "structure": {"cell": {"a": 12.313}, "sites": [["Hf", "24e", 0.3171, 0, 0], ["Pd", "4a", 0, 0, 0], ["Pd", "24d", 0, 0.25, 0.25], ["Al", "32f", 0.1202, 0.1202, 0.1202], ["Al", "32f", 0.3341, 0.3341, 0.3341]], "relaxed_in": "r²SCAN", "before_relaxation": {"source": "a calculated one from the Materials Project", "space_group": "Fm-3m", "cell": {"a": 12.303}, "sites": [["Hf", "24e", 0.3173, 0, 0], ["Pd", "4a", 0, 0, 0], ["Pd", "24d", 0, 0.25, 0.25], ["Al", "32f", 0.1203, 0.1203, 0.1203], ["Al", "32f", 0.3341, 0.3341, 0.3341]]}}, "notes_on_the_results": {"notes": ["The formation energy is relative to hcp Hf, fcc Pd (ferromagnetic in r²SCAN, unlike the real metal; the moments lower it by about 10 meV per atom) and fcc Al.", "The relaxed crystal is itself among the listed phases, one from the Materials Project, and the Materials Project or the COD lists a sample in its space group.", "No lower state came from starting with parallel spins."]}, "run_times": {"relaxation_and_ground_state": ["r²SCAN single point, 4 runs (29 atoms): from 18 s (4×4×4 k-mesh, light settings) to 28 s (4×4×4 k-mesh, spin-polarised, light settings) on 4 vCPUs (AMD EPYC), summing to 92 s.", "r²SCAN single point (29 atoms, 6×6×6 k-mesh): 10 s on 16 vCPUs (AMD EPYC).", "r²SCAN relaxation (29 atoms, 5×5×5 k-mesh, 4 steps): 18 s on 16 vCPUs (AMD EPYC).", "r²SCAN single point with band energies (29 atoms, 5×5×5 k-mesh, bands at 29 k-points): 16 s on 16 vCPUs (AMD EPYC).", "r²SCAN single point with density of states (29 atoms, 4×4×4 k-mesh, 8×8×8 k-mesh for the density of states): 13 s on 16 vCPUs (AMD EPYC).", "r²SCAN+SOC single point with density of states (29 atoms, 4×4×4 k-mesh, 8×8×8 k-mesh for the density of states): 48 s on 16 vCPUs (AMD EPYC).", "Together these used 34 vCPU-minutes."]}}